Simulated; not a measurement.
{"formula": "LaCdPO", "space_group": "R-3m", "property": "effective masses", "method": {"name": "r²SCAN without spin–orbit coupling or phonons, as the bare bands' conductivity masses, averaged over each edge's carriers at 300 K", "program": "The DFT code and BoltzTraP2 26.3.1", "known_error": "In our tests against HSE06 with spin–orbit coupling, r²SCAN's mean masses were 8% off for the electrons of 12 semiconductors and 13% off for the holes of nine, which were mostly too light."}, "notes": ["A carrier's mass is the harmonic mean over directions.", "The distance to the next band is the least at one k-point, among the states within 0.1 eV of the edge.", "Coordinates of k are in the reciprocal axes of the conventional cell.", "The remaining notes are on the crystal's structure and ground state.", "The gap in r²SCAN is typically 20 to 30% too narrow, by our tests."], "structure": {"cell": {"a": 4.193, "c": 32.19}, "sites": [["La", "6c", 0, 0, 0.1207], ["Cd", "6c", 0, 0, 0.3025], ["P", "6c", 0, 0, 0.3906], ["O", "6c", 0, 0, 0.1935]], "relaxed_in": "r²SCAN", "starting_structure": "a calculated one, made by putting other elements into a structure from the Materials Project or the Crystallography Open Database and relaxing it with the learned potential PET-OMat"}, "values": {"electron_mass_mₑ": 0.69, "electron_masses_by_direction_mₑ": {"in the ab plane": 0.94, "along c": 0.45}, "electron_density_of_states_mass_mₑ": 0.69, "effective_density_of_conduction_states_at_300_K_per_cm3": 1.5e+19, "conduction_bottom_at": "Γ", "distance_to_the_next_conduction_band_eV": 0.37, "hole_mass_mₑ": 0.62, "hole_masses_by_direction_mₑ": {"in the ab plane": 0.44, "along c": 3.0}, "hole_density_of_states_mass_mₑ": 1.4, "effective_density_of_valence_states_at_300_K_per_cm3": 4.2e+19, "valence_top_at": "zone-boundary point k = (0, 0, 1.5)", "distance_to_the_next_valence_band_eV": 0.0}, "ground_state": {"method": "r²SCAN", "program": "dft", "energy_above_hull_meV_per_atom": 0, "magnetic_order": "none"}, "notes_on_the_results": {"notes": ["Two bands meet at the valence top, to within 5 meV."]}, "run_times": {"this_property": ["r²SCAN single point with band energies, 4 runs (8 atoms, 64 k-points): from 7 s (bands at 48 k-points) to 19 s (bands at 166 k-points) on 4 vCPUs, summing to 51 s.", "r²SCAN single point with band energies, 3 runs (8 atoms, 64 k-points): from 9 s to 23 s (both of those: bands at 320 k-points) on 16 vCPUs, summing to 42 s.", "BoltzTraP2, band interpolation and Boltzmann transport (8 atoms, 6 bands, 552 irreducible k-points): 37 s on 4 vCPUs (Intel Xeon).", "Together these used 17 vCPU-minutes."]}}